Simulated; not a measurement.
{"formula": "Zr5C4O", "space_group": "R-3m", "property": "surface energy and work function", "of": {"face": "(0 0 0 1)", "termination": "half a plane of O, with Zr at 1.44 Å beneath it as cut"}, "method": {"name": "r²SCAN on a slab", "program": "dft", "known_error": "In our r²SCAN tests, work functions were 0.2 eV too low on average and up to 0.7 (37 faces of 16 crystals), and five elements' mean surface energies within 21% of measurement; compounds' are untested."}, "notes": ["The surface stress is rough: in our test on one face of a metal, it went from 0.8 to 1.9 N/m with the mesh and the thickness.", "The cut leaves half of one plane on each side, and a face that ends in a whole plane can have very different values.", "The cut breaks 31.3 Zr–O (2.40 Å) bonds per nm², for the two new faces together.", "The slab is bare and stoichiometric. A learned potential (PET-OMat) chose its cut and starting positions, from which r²SCAN relaxed it. A reconstruction may have been missed, and no other thickness was tried."], "structure": {"cell": {"a": 3.325, "c": 40.561}, "sites": [["Zr", "3a", 0, 0, 0], ["Zr", "6c", 0, 0, 0.2023], ["Zr", "6c", 0, 0, 0.3993], ["C", "6c", 0, 0, 0.1021], ["C", "6c", 0, 0, 0.2996], ["O", "3b", 0, 0, 0.5]], "relaxed_in": "r²SCAN", "starting_structure": "a calculated one, made by putting other elements into a structure from the Materials Project or the Crystallography Open Database and relaxing it with the learned potential PET-OMat", "slab": {"atoms": 20, "thickness_A": 13.5, "surface_cell": {"a": 3.33, "b": 5.76, "gamma": 90.0}}}, "values": {"surface_energy_J_per_m2": 1.27, "work_function_eV": 4.02, "tensile_surface_stress_averaged_over_directions_N_per_m": 0.0, "outer_atoms_move_out_from_slab_middle_A": {"O": -0.35}}, "ground_state": {"method": "r²SCAN", "program": "dft", "energy_above_hull_meV_per_atom": 49, "magnetic_order": "none"}, "notes_on_the_results": {"notes": ["Another cut of this face gives 1.58 J/m², as the mean of its two sides.", "The remaining notes are on the crystal's structure and ground state.", "Another structure of this formula, one from Alexandria in space group Immm, lies 36 meV per atom below the crystal."]}, "run_times": {"this_property": ["The learned potential PET-OMat, first guess at the structure, which DFT may not use (10 atoms): 14 s on 4 vCPUs (AMD EPYC).", "The learned potential PET-OMat, screening and relaxations of candidate slabs, 3 runs (at most 112 atoms): from 29 s (1 face) to 1.7 min (14 faces) on 16 vCPUs, summing to 3.3 min.", "r²SCAN relaxation in a fixed cell, 2 runs (cell with vacuum, 5 steps): 15 s (10 atoms, 121 k-points) and 41 s (20 atoms, 77 k-points) on 4 vCPUs (Intel Xeon 6975P-C).", "r²SCAN single point, 4 runs: from 22 s (10 atoms, 289 k-points, cell with vacuum) to 5.2 min (20 atoms, 850 k-points) on 4 vCPUs (Intel Xeon), summing to 7.8 min.", "r²SCAN relaxation in a fixed cell, 3 runs (cell with vacuum): from 69 s (40 atoms, 33 k-points, 7 steps) to 4.2 min (80 atoms, 18 k-points, 7 steps) on 16 vCPUs, summing to 6.6 min.", "r²SCAN single point, 6 runs: from 35 s (10 atoms, 1,564 k-points) to 1.7 min (80 atoms, 36 k-points, cell with vacuum) on 16 vCPUs, summing to 7.2 min.", "Together these used 5.2 vCPU-hours.", "These runs were for 5 cuts of its faces together."]}}